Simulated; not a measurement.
{"material": "amorphous Si oxynitride with 45% N", "nominal_atomic_percent": {"N": 27.91, "O": 34.11, "Si": 37.98}, "how_its_cells_were_made": "The learned potential PET-MAD-S 1.6 cooled 6 melts of about 100 atoms (starting temperature 3900 to 4100 K) at 85 to 89 K/ps, with its pressure corrected to DFT's, to 45% of their starting temperature, and then to 300 K in a few ps. VASP, in r²SCAN+rVV10 without spin, then relaxed each glass's atoms and volume at 0 K. Springs kept the hot anions from pairing. So fast a quench leaves more disorder than a real glass has, and the composition may really crystallise or unmix.", "cell": "Number 5 of 6. One cell's values scatter about the glass's.", "atoms_in_the_cell": {"N": 28, "O": 34, "Si": 38}, "structure": {"method": "A learned potential's quench, last relaxed in r²SCAN+rVV10 by our DFT code.", "cubic_cell_side_angstrom": 10.639, "positions_angstrom": {"N": [[0.33, 2.27, 2.33], [10.32, 1.59, 7.39], [2.25, 10.63, 8.89], [3.88, 10.54, 3.89], [3.36, 4.28, 5.86], [0.57, 2.72, 5.33], [7.68, 5.6, 7.39], [2.58, 2.41, 3.82], [6.82, 0.94, 0.5], [7.65, 7.36, 5.25], [8.04, 5.28, 10.15], [6.99, 2.6, 3.28], [7.32, 2.97, 6.37], [5.53, 5.99, 5.04], [4.86, 2.02, 5.34], [1.2, 7.7, 4.26], [3.29, 8.13, 2.5], [8.06, 7.78, 8.38], [8.69, 10.55, 9.42], [5.74, 7.97, 6.88], [8.84, 0.53, 1.96], [4.45, 0.94, 10.27], [3.67, 8.16, 8.82], [4.15, 10.19, 6.79], [8.52, 2.77, 9.06], [1.23, 10.39, 5.86], [6.91, 5.67, 2.64], [6.08, 9.66, 8.97]], "O": [[10.45, 1.42, 10.31], [10.03, 7.17, 6.35], [1.49, 3.79, 7.8], [6.07, 3.87, 8.93], [6.55, 0.39, 5.12], [3.6, 7.85, 5.33], [3.1, 6.48, 0.21], [2.07, 2.43, 10.58], [6.27, 1.46, 8.18], [7.83, 8.91, 0.32], [9.58, 6.76, 3.61], [4.81, 4.04, 3.43], [2.69, 1.76, 6.7], [1.84, 8.72, 0.15], [8.19, 4.85, 4.78], [10.51, 3.95, 0.07], [8.38, 3.15, 1.14], [4.68, 1.74, 2.19], [1.05, 6.76, 1.79], [10.2, 6.17, 8.74], [3.55, 5.36, 8.47], [5.59, 8.57, 4.0], [0.97, 8.31, 8.27], [3.07, 5.85, 3.76], [5.25, 9.8, 1.65], [1.66, 6.19, 6.92], [9.69, 0.96, 4.48], [0.69, 10.21, 3.13], [9.76, 4.31, 6.86], [5.51, 6.26, 9.89], [2.63, 0.52, 1.42], [5.85, 4.04, 0.89], [9.71, 9.13, 4.79], [0.71, 4.78, 3.52]], "Si": [[0.68, 9.32, 4.54], [9.53, 1.34, 8.93], [4.51, 9.23, 2.96], [0.56, 2.56, 0.58], [6.32, 4.89, 10.2], [7.04, 2.87, 8.1], [3.31, 2.62, 5.44], [8.25, 4.41, 6.3], [0.26, 3.2, 6.93], [4.88, 9.02, 7.89], [2.57, 4.89, 7.27], [2.15, 8.92, 9.21], [7.11, 5.98, 4.24], [8.25, 10.48, 0.51], [5.89, 0.63, 9.46], [9.27, 7.61, 4.98], [0.09, 1.1, 5.76], [10.24, 0.78, 2.93], [6.18, 4.21, 2.52], [2.82, 7.41, 4.0], [1.01, 3.17, 3.71], [5.22, 0.68, 1.13], [5.23, 7.64, 5.3], [3.28, 1.18, 2.85], [7.25, 7.2, 6.94], [4.23, 5.04, 4.55], [2.53, 0.19, 7.09], [2.34, 7.54, 1.18], [7.68, 9.12, 9.29], [8.9, 3.83, 10.4], [4.88, 0.3, 5.32], [2.76, 0.95, 10.39], [0.41, 6.96, 7.57], [3.97, 6.57, 9.48], [0.47, 6.39, 3.27], [7.75, 1.92, 1.94], [8.57, 6.17, 8.78], [6.55, 2.09, 4.98]]}}, "density": {"method": "The volume that VASP's r²SCAN+rVV10 gave after the learned potential's quench.", "known_error": "It was 4% from the measured density (root mean square) in 45 oxide glasses and dense films.", "g_per_cm3": 2.76}, "thermal_conductivity": {"method": "Calculated by the harmonic theory of Allen and Feldman, in r²SCAN+rVV10 without spin, by our plane-wave PAW DFT code. That relaxed the cell's atoms again at its volume, to 0.003 eV/Å, and found its force constants by perturbation theory, at 500 eV and Γ. They were interpolated to 4×4×4 wavevectors, with the long-ranged forces of the Born charges. A mode's diffusivity sums its couplings to the others by the heat flux, and we gave that sum's delta function a Gaussian's standard deviation of 1.7 meV, which is four spacings of the lower half of the modes. The modes have Bose–Einstein statistics, and the structure is frozen at every temperature. Anharmonicity, the long free paths of sound waves, any electrons' heat and a film's interfaces are left out.", "known_error": "It usually reads low, and it failed its check on films. For about 55 bulk oxide glasses at room temperature, it gave a median 0.8 of the measured value, and 0.65 to 1.1 for eight in ten. About a quarter of those were measured as diffusivities, which we multiplied by our own heat capacities. For 19 oxide and nitride films the median was 0.8 too, but that range was 0.5 to 1.6, and it predicted the changes between one laboratory's films no better than assuming none. In–Zn and In–Ga–Zn oxides read 0.45 to 0.75, and no oxide of Hf or Zr could be checked. Other temperatures are nearly unchecked, and the cold values can be much lower still, as Si₃N₄'s was at 100 K.", "cautions": ["Some of these results are doubtful; see the notes after them."], "at_300_k_w_per_m_k": 1.09, "along_x_y_and_z_at_300_k_w_per_m_k": [1.03, 1.06, 1.19], "by_temperature_w_per_m_k": {"100 K": 0.428, "150 K": 0.665, "200 K": 0.846, "250 K": 0.985, "300 K": 1.09, "400 K": 1.24, "500 K": 1.33, "600 K": 1.4}, "notes_on_the_results": {"cautions": ["In this cell, halving or doubling the Gaussian changes the value at 100 K by 11%."]}}, "dielectric_response": {"method": "Perturbation theory in r²SCAN+rVV10 by our DFT code, on a shifted 2×2×2 mesh, with the ions' part from the harmonic modes at Γ. One soft mode can dominate that part in a cell.", "known_error": "These weren't themselves checked against measurements. In 356 oxide cells both constants were a median 2% above those of a method in VASP, whose static constant erred by about 25% against measured oxides. That one was 1.6 to 1.8 times too high for five of nine films with much La or Zr, and only 0.4 to 0.6 of the four highest measured constants, those of Nb₂O₅, SrTa₂O₆, LaLuO₃ and a bismuth borate.", "electronic_dielectric_constant": 3.05, "static_dielectric_constant": 6.02, "mean_born_charges_e": {"N": -2.2, "O": -1.79, "Si": 3.22}}, "run_times": ["r²SCAN+rVV10 relaxation, perturbation theory with a field and Allen–Feldman sums in our DFT code (100 atoms): 425 s on 16 vCPUs (AMD EPYC)."]}